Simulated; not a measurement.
{"formula": "Ca5P8", "space_group": "C2/m", "property": "point defect", "of": {"defect": "O on P's site", "site": ["P", "4i", 0.2784, 0, 0.7422]}, "method": {"name": "HSE06 supercell at one k-point, with the atoms held where r²SCAN left them after a search in PBEsol, and corrected for its size", "program": "VASP 6.6.1, with our DFT code for the band gap and the permittivities, and pydefect 0.10.1 for the correction", "known_error": "Twenty donors' levels were 0.13 eV from measured ones on average, but the eight deeper than 0.1 eV were 0.3 off and the worst 1.2."}, "notes": ["Only the nearest neighbours are listed, so longer bonds may be left out.", "The remaining notes are on the crystal's structure and ground state.", "The gap in r²SCAN is typically 20 to 30% too narrow, by our tests."], "structure": {"cell": {"a": 6.911, "b": 11.901, "c": 7.487, "beta": 108.2}, "sites": [["Ca", "2a", 0, 0, 0], ["Ca", "4g", 0, 0.325, 0], ["Ca", "4h", 0, 0.1654, 0.5], ["P", "4i", 0.2784, 0, 0.7422], ["P", "4i", 0.4475, 0, 0.3366], ["P", "8j", 0.2315, 0.3476, 0.7401]], "relaxed_in": "r²SCAN", "starting_structure": "a calculated one from the Materials Project"}, "values": {"host_band_gap_eV": 1.88, "stable_charges": [1, -1], "transition_levels": [{"charges": "+1/-1", "above_valence_band_eV": 1.43, "below_conduction_band_eV": 0.45}]}, "ground_state": {"method": "r²SCAN", "program": "our DFT code", "energy_above_hull_meV_per_atom": 0, "magnetic_order": "none"}, "notes_on_the_results": {"notes": ["Charges from +1 to −1 were calculated, in a supercell of 52 atoms whose images lie 10.9 Å apart. There, at one mean-value k-point, away from Γ, VASP relaxed ten defect structures with PBEsol, and then, with r²SCAN, the best at each charge that the defect held. A relaxation stops, often at its first step in the second functional, once it is predicted to gain under 4 meV more in the first or 8 meV in the second, and that gain is counted. One that runs out of steps may have up to 50 meV left. The size correction (after Kumagai and Oba) uses a static permittivity of 13.9 to 18.7 by axis. Of three sites it is on the one that is lowest at a charge of +1, by 0.10 and 5.09 eV in PBEsol. Its other charges were started only there, and on another site its levels may differ.", "VASP then ran HSE06 on three of the defect's structures and on the perfect cell, with the atoms held. Those are the states that were stable in r²SCAN or might become so, and the hybrid hasn't tested any other charge. The valence-band top is the perfect cell's highest level, moved by r²SCAN's step from its k-point to the true top, and the gap of 1.9 eV is HSE06's by our DFT code.", "As the Fermi level rises through the gap, the defect's charge goes from +1 to −1. (+1/−1) lies 1.43 eV above the valence-band top and 0.45 eV below the conduction-band bottom. It takes more than one electron at once (negative U), and there the charge 0 lies 0.42 eV higher by a hydrogen-like estimate.", "Counting from the valence-band top, the study from r²SCAN's energies, in the same gap, has (+1/−1) at 1.32 eV.", "At a charge of +1, it has 1 P at 1.60 Å, where P had 1 P at 2.15 Å, and lies 0.7 Å off the site. At a charge of −1, it has 4 Ca at 2.24 to 2.38 Å, where P had 1 P at 2.15 Å (of which 1 P is now 3.23 Å away), and lies 1.0 Å off the site, and one Ca atom has moved 0.9 Å towards the defect's site."]}, "run_times": {"this_property": ["Our DFT code, r²SCAN single point (13 atoms, 32 k-points): 10 s on 4 vCPUs (AMD EPYC).", "Our DFT code, HSE06 single point with band energies (13 atoms, 63 k-points, bands at 5 k-points): 3.4 min on 16 vCPUs (AMD EPYC).", "Our DFT code, r²SCAN single point with band energies (13 atoms, 63 k-points, bands at 4 k-points): 10 s on 4 vCPUs (AMD EPYC).", "Our DFT code, r²SCAN DFPT Γ-point phonons, permittivity and Born charges with their ground state (13 atoms, 84 k-points, further k-points of its own for the field's response): 61 s on 16 vCPUs (AMD EPYC).", "pydefect, finite-size charge corrections, 11 runs: 2 to 3 s each on 4 vCPUs (AMD EPYC), summing to 29 s.", "Its runs, timed or not, include those on the perfect crystal, and the semilocal search for the defect's structures."]}}